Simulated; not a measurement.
{"material": "amorphous Si₃₈Al₃₂Y₃₀ oxide", "family": "silicate glasses and oxynitrides", "design": {"base": "Si", "second": "Y", "second_percent": 30, "third": "Al", "third_percent": 32, "fourth": null, "fourth_percent": 0, "nitrogen": 0}, "nominal_atomic_percent": {"Al": 11.9, "O": 62.83, "Si": 14.13, "Y": 11.15}, "method": "One cell of this glass, which learned potentials quenched from the melt and DFT then relaxed. One cell's values scatter about the glass's. Springs kept the hot anions from pairing. So fast a quench leaves more disorder than a real glass has, and the composition may really crystallise or unmix. VASP then calculated the cells in r²SCAN+rVV10 at one k-point, without spin. A cell counts as relaxed if no force is over 0.15 eV/Å. A learned potential proposes how the ions follow a strain or a field, and directions in which it slides are pinned. That can leave one cell's modulus a fifth too high. The moduli are Voigt's averages, an upper bound. Neighbours are counted within 1.32 times the cation's usual distance to its three nearest anions, and their means are over the cations. The mean bond length averages each kind of bond's median. The formation energy is from the elements' crystals and molecules, whose runs had their own cutoff and k-meshes, with no correction. The electrons' responses are plain r²SCAN's. The spectrum is of independent electrons on a finer mesh, with the empty bands raised by HSE06's shift. Tauc's line is fitted where α is 30,000 to 200,000 per cm, and no gap is given where it ends well below the cells' lowest transitions. The index is at 633 nm, from ε∞ in a finite field, with that spectrum's dispersion.", "check_against_measurements": {"summary": "Against measurements on dense films and bulk glasses of oxides and oxynitrides, this method's mean error, and its root-mean-square error in a change, were: density 1% low and 5% (45 cases); Young's modulus 18% low and 21% (29 cases); index 1% high and 3% (34 cases); dielectric constant κ 3% low and 37% (76 cases); Tauc gap 13% low and 23% (31 cases, and 1 with no value). Over amorphous materials of all sorts, they were 1% high and 2% for 50 bond lengths, and 1% high and 13% for 53 coordination numbers. No formation energy or thermal conductivity was compared.", "properties": {"density": {"bar": "met", "least_change_taken_as_resolved": "12%"}, "Young's modulus": {"bar": "missed, with an error in a change of 21% (23% among films), against a bar of 11% and 64% for predicting no change", "least_change_taken_as_resolved": "26%"}, "refractive index": {"bar": "missed, with an error in a change of 4.1% among films, against a bar of 3.5% and 19% for predicting no change", "least_change_taken_as_resolved": "7%"}, "dielectric constant κ": {"bar": "missed, with an error in a change of 37% (45% among films), against a bar of 15% and 90% for predicting no change", "least_change_taken_as_resolved": "57%"}, "Tauc gap": {"bar": "missed, with an error in a change of 23%, against a bar of 9% and 39% for predicting no change", "least_change_taken_as_resolved": "26%"}, "mean bond length": {"bar": "missed, with an error in a change of 2.7% among films, against a bar of 2% and 22% for predicting no change", "least_change_taken_as_resolved": "4%"}, "mean coordination number": {"bar": "missed, with an error in a change of 13% (15% among films), against a bar of 10% and 69% for predicting no change", "least_change_taken_as_resolved": "17%"}}}, "atoms_in_the_cell": {"Al": 11, "O": 61, "Si": 14, "Y": 11}, "density_g_per_cm3": 3.457, "youngs_modulus_gpa": 93.047, "mean_coordination": 4.778, "mean_bond_length_angstrom": 1.955, "formation_energy_ev_per_atom": -3.314, "static_dielectric_constant": 11.795, "refractive_index": 1.692, "tauc_gap_ev": 6.219, "bulk_modulus_gpa": 73.744, "shear_modulus_gpa": 36.073, "electronic_dielectric_constant": 2.814, "hse06_gap_between_levels_at_gamma_ev": 5.731, "failures": [], "structure_from_the_learned_potential": {"cubic_cell_side_angstrom": 10.839, "positions_angstrom": {"Al": [[7.88, 4.692, 1.588], [5.942, 1.785, 5.869], [8.472, 3.968, 9.308], [2.996, 9.811, 0.969], [5.924, 9.75, 4.708], [5.85, 2.643, 9.092], [0.758, 3.285, 9.453], [10.284, 10.26, 7.238], [1.203, 7.907, 1.899], [3.543, 0.009, 6.253], [4.524, 1.568, 1.244]], "O": [[4.976, 5.876, 6.894], [10.001, 6.054, 10.584], [2.887, 2.283, 1.174], [7.675, 4.207, 10.81], [5.014, 2.263, 10.576], [10.048, 3.484, 8.678], [6.964, 0.416, 0.938], [9.151, 4.512, 5.966], [3.529, 9.81, 7.592], [1.456, 1.664, 4.112], [3.443, 10.392, 10.202], [9.641, 4.767, 1.966], [4.177, 6.075, 10.624], [9.641, 9.475, 5.694], [7.28, 3.637, 2.925], [0.066, 8.694, 0.819], [5.795, 10.443, 8.896], [0.553, 5.953, 5.469], [4.483, 8.164, 9.331], [2.89, 1.637, 6.39], [7.453, 7.365, 10.298], [2.671, 7.46, 5.135], [7.96, 5.349, 8.164], [0.684, 4.134, 3.749], [6.972, 8.925, 5.729], [0.379, 0.632, 6.185], [2.344, 3.663, 8.718], [2.568, 8.107, 0.468], [8.468, 8.824, 7.906], [7.571, 2.46, 8.853], [2.571, 8.807, 2.719], [6.651, 10.334, 3.248], [2.502, 10.067, 5.004], [0.396, 9.073, 8.038], [5.329, 2.131, 7.468], [9.598, 10.645, 2.392], [5.13, 4.247, 9.014], [4.876, 4.912, 3.131], [1.655, 0.026, 1.447], [7.183, 6.243, 1.949], [5.464, 3.287, 5.05], [6.016, 8.608, 1.275], [0.802, 3.222, 6.144], [0.834, 6.199, 1.936], [5.088, 0.262, 5.462], [1.022, 4.286, 0.123], [2.846, 4.664, 5.384], [9.241, 0.633, 7.845], [5.31, 2.171, 2.682], [0.313, 2.241, 1.821], [10.292, 6.458, 7.775], [2.219, 6.824, 8.965], [9.786, 2.08, 4.081], [0.168, 8.188, 3.457], [7.557, 1.509, 5.311], [9.104, 9.9, 10.575], [4.708, 8.567, 4.251], [0.965, 1.697, 10.194], [8.631, 6.977, 5.88], [4.493, 10.645, 1.692], [8.541, 8.339, 1.78]], "Si": [[1.442, 1.762, 5.758], [3.266, 7.291, 10.076], [7.284, 7.569, 1.049], [10.813, 5.293, 0.864], [3.086, 8.74, 4.255], [1.268, 4.556, 5.231], [6.084, 10.155, 1.714], [1.45, 1.518, 0.862], [5.667, 3.569, 3.432], [0.288, 2.597, 3.363], [9.069, 5.751, 6.982], [4.337, 9.81, 9.007], [8.39, 8.565, 6.318], [9.557, 9.502, 1.227]], "Y": [[5.942, 6.271, 8.93], [3.444, 4.033, 10.575], [10.054, 6.263, 3.753], [4.503, 6.193, 4.867], [9.243, 2.385, 6.515], [9.785, 7.891, 9.525], [7.908, 1.377, 3.047], [3.924, 3.837, 7.167], [7.764, 0.176, 9.364], [1.383, 7.417, 7.116], [0.209, 10.25, 4.021]]}}, "structure_relaxed_by_dft": {"cubic_cell_side_angstrom": 10.83, "positions_angstrom": {"Al": [[7.894, 4.673, 1.604], [5.937, 1.778, 5.864], [8.467, 3.944, 9.292], [2.977, 9.813, 0.984], [5.919, 9.744, 4.701], [5.842, 2.622, 9.081], [0.764, 3.291, 9.431], [10.327, 10.269, 7.219], [1.21, 7.903, 1.906], [3.542, 0.023, 6.256], [4.517, 1.568, 1.245]], "O": [[4.954, 5.896, 6.886], [9.998, 6.069, 10.598], [2.881, 2.281, 1.171], [7.728, 4.148, 10.827], [5.01, 2.259, 10.569], [10.043, 3.48, 8.661], [6.962, 0.402, 0.928], [9.138, 4.491, 5.952], [3.516, 9.804, 7.587], [1.468, 1.682, 4.095], [3.403, 10.386, 10.2], [9.65, 4.766, 1.983], [4.185, 6.067, 10.613], [9.66, 9.45, 5.711], [7.279, 3.634, 2.941], [0.079, 8.691, 0.822], [5.763, 10.464, 8.9], [0.533, 5.96, 5.459], [4.469, 8.169, 9.337], [2.892, 1.651, 6.388], [7.432, 7.336, 10.295], [2.651, 7.465, 5.141], [7.953, 5.329, 8.158], [0.694, 4.14, 3.73], [6.993, 8.914, 5.686], [0.389, 0.644, 6.166], [2.348, 3.667, 8.697], [2.588, 8.096, 0.507], [8.412, 8.777, 7.914], [7.563, 2.444, 8.833], [2.547, 8.83, 2.737], [6.638, 10.326, 3.239], [2.492, 10.079, 5.015], [0.398, 9.059, 8.036], [5.319, 2.119, 7.459], [9.587, 10.637, 2.383], [5.143, 4.239, 8.998], [4.869, 4.911, 3.124], [1.633, 0.035, 1.464], [7.202, 6.225, 1.967], [5.457, 3.281, 5.049], [6.006, 8.581, 1.29], [0.8, 3.234, 6.124], [0.854, 6.196, 1.942], [5.084, 0.258, 5.461], [1.025, 4.285, 0.115], [2.844, 4.682, 5.381], [9.243, 0.615, 7.821], [5.311, 2.167, 2.679], [0.293, 2.252, 1.804], [10.287, 6.437, 7.774], [2.192, 6.827, 8.994], [9.785, 2.071, 4.076], [0.154, 8.19, 3.455], [7.547, 1.491, 5.297], [9.093, 9.88, 10.555], [4.692, 8.573, 4.255], [0.96, 1.703, 10.176], [8.628, 6.959, 5.877], [4.484, 10.634, 1.683], [8.536, 8.328, 1.775]], "Si": [[1.45, 1.778, 5.741], [3.264, 7.287, 10.089], [7.277, 7.547, 1.055], [10.817, 5.293, 0.874], [3.069, 8.748, 4.268], [1.264, 4.57, 5.213], [6.074, 10.136, 1.707], [1.44, 1.523, 0.858], [5.664, 3.568, 3.432], [0.286, 2.605, 3.348], [9.065, 5.729, 6.974], [4.311, 9.811, 9.009], [8.392, 8.549, 6.32], [9.553, 9.491, 1.219]], "Y": [[5.93, 6.277, 8.898], [3.453, 4.029, 10.556], [10.019, 6.281, 3.748], [4.498, 6.2, 4.854], [9.237, 2.367, 6.491], [9.78, 7.879, 9.51], [7.902, 1.372, 3.032], [3.932, 3.839, 7.151], [7.761, 0.155, 9.328], [1.383, 7.393, 7.12], [0.215, 10.254, 4.0]]}}, "run_times": ["melt and quench on the learned potential PET-MAD-S 1.6 (with VASP's single points, to correct its pressure), 5 runs (97 to 102 atoms): 5,395 to 7,630 s each on 4 vCPUs (AMD EPYC).", "r²SCAN+rVV10 relaxation in VASP, 6 runs (97 to 102 atoms): 314 to 452 s each on 16 vCPUs (AMD EPYC, Intel Xeon).", "r²SCAN response to a field in VASP, 4 runs (97 to 102 atoms): 807 to 1,491 s each on 16 vCPUs (AMD EPYC, Intel Xeon).", "r²SCAN+rVV10 force constants in VASP, 4 runs (97 to 102 atoms): 415 to 678 s each on 16 vCPUs (AMD EPYC, Intel Xeon).", "r²SCAN+rVV10 elastic constants in VASP, 6 runs (97 to 102 atoms): 510 to 1,025 s each on 16 vCPUs (AMD EPYC, Intel Xeon).", "HSE06 levels in VASP, 4 runs (97 to 102 atoms): 199 to 233 s each on 16 vCPUs (AMD EPYC).", "r²SCAN optical spectrum in VASP, 4 runs (97 to 102 atoms): 461 to 1,022 s each on 16 vCPUs (AMD EPYC, Intel Xeon).", "melt and quench on the learned potential PET-MAD-S 1.6 (102 atoms): 6,738 s on 4 vCPUs (AMD EPYC)."]}